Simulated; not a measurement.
{"material": "amorphous SiO₂/largely crystalline HfO₂ with an oxide layer of 50% Ga and 50% Sn, at 3.6×10¹⁴ cations/cm²", "family": "thinner and thicker dipole layers between amorphous silica and largely crystalline hafnia", "design": {"dopant": "Sn", "codopant": "Ga", "share": 50, "cations": 4}, "added_cations_1e14_per_cm2": {"Ga": 1.81, "Sn": 1.81}, "method": "Learned potentials made this structure. NEP89 quenched the two films, and PET-MAD relaxed them, and then, with every mass set to 25 u, melted the middle of the stack at 5000 K, held it at 3200 K for 4.5 ps, cooled it to 1400 K in 9 ps and then to 100 K, and relaxed it. r²SCAN at 500 eV (PAW, Γ point, dipole correction) then relaxed it for up to 12 steps, towards 0.12 eV/Å. Atoms tagged 0 stayed where the potentials put them, and those tagged 2 moved as one body. The undoped stacks' and crystalline oxides' values were calculated beforehand in the DFT code, with the same PAW files. A threshold shift is the vacuum step of a blank, which is the same stack with a layer of HfO₂, less this stack's. The blank's layer has as many cations as this one. What HSE06 adds to the blank is taken from a blank with eight. No cell was tested for whether bonds still join the silica to the hafnia.", "check_against_measurements": "At this dose the method failed its check. With La, Al and Y, mean shifts from the blank were 0.165 V off, where predicting no shift gives 0.166, though the three came out in the measured order. From the stack with no layer, which wasn't the check's zero, they were 0.05 V off. The measured values were interpolated or scaled from other doses, and the other elements and quantities are unchecked at this one. No measured shift was compared for Ga. No measured shift was compared for Sn.", "limits": "There is no silicon channel, gate metal or fixed charge, and the layer was put at the interface by hand. The potentials have no explicit long-range electrostatics. PET-MAD's energies favour large dipoles more than r²SCAN's do, so it probably exaggerates differences between layers. The slab's free faces can set its gap. The melt's height is fixed by an assumed volume for each oxide, which the added thickness mostly repeats.", "note": "This is one small glass. Its step scatters from glass to glass by 0.6 to 1.2 V, depending on the layer, so only the mean of many is a prediction. A state's shares are as the DFT code divides it among the atoms, and another division would give other shares.", "zero_of_the_shifts": "The blank only adds HfO₂ to HfO₂, which should shift nothing, yet its vacuum step lies 0.21 ± 0.05 V from that of the stack with no layer, for an unknown cause. So the zero of these shifts is unsure by about that much, and those from the blank were mostly more negative than the measured ones.", "threshold_shift_of_all_cells_V": {"mean": 0.028, "standard_error": 0.079, "cells": 119, "mean_from_the_stack_with_no_layer": 0.277}, "r2SCAN": {"vacuum_step_hafnia_less_silica_eV": -0.957, "slab_gap_eV": 1.828, "highest_filled_state_shares": {"Si": 0.0, "O": 0.95, "Hf": 0.05, "Ga": 0.0, "Sn": 0.0}, "lowest_empty_state_shares": {"Si": 0.03, "O": 0.52, "Hf": 0.01, "Ga": 0.01, "Sn": 0.43}, "threshold_shift_V": -1.001, "largest_force_left_eV_per_angstrom": 0.48, "dopants": {"Ga": {"effective_coordination_number": 3.8, "oxygen_bond_angstrom": 1.872, "share_of_its_oxygens_on_Si": 0.38, "share_of_its_oxygens_on_Hf": 0.5}, "Sn": {"effective_coordination_number": 4.39, "oxygen_bond_angstrom": 2.008, "share_of_its_oxygens_on_Si": 0.5, "share_of_its_oxygens_on_Hf": 0.38}}, "Si_O_Si_bridges": 40, "oxygens_on_one_Si": 16, "O_O_bonds": 0}, "structure_from_the_learned_potentials": {"cell_angstrom": [10.5, 10.5, 28.0], "elements": "Si Si Si O Si O Si O O O O Si Si Si Si O O Si O Si Si O O Si O Si O O Si O O Si O Si O Si Si O Si Si Si O O O O O O O O Si O O O O Si O O O O O O O O O O O O O O O O O O Hf Hf O O O O O O O O O Hf O O O O O O O O Hf O O O Hf O Hf O O Hf O Hf Hf Hf O O O Hf O O Hf Hf O O Hf O O Hf Hf O O O Hf Hf O O Hf Hf O Hf O O O O Hf Hf O O Hf O O O O Ga O O Sn O Sn O O Ga", "tags": "10111100011101110101110110100110100001000111000001010100100100000101011121111211211122212221211122121122112222222211222211212111121121211212122111111111111", "positions_angstrom": [[3.372, 0.292, 14.304], [4.583, 10.281, 6.339], [4.59, 6.356, 10.776], [6.047, 9.713, 11.48], [9.198, 6.728, 15.198], [8.045, 3.801, 10.312], [7.96, 3.932, 8.725], [3.571, 0.845, 5.581], [2.392, 4.998, 7.843], [9.817, 3.193, 16.934], [5.804, 6.936, 9.851], [1.228, 5.325, 14.138], [2.43, 1.911, 6.098], [2.976, 1.253, 11.611], [4.233, 3.388, 10.452], [2.966, 0.728, 10.068], [4.439, 0.126, 7.942], [1.442, 3.641, 11.44], [9.932, 1.533, 7.597], [9.144, 4.593, 11.196], [6.877, 5.377, 16.268], [2.169, 1.269, 14.828], [4.771, 2.489, 9.12], [9.331, 8.714, 12.29], [4.977, 4.747, 10.85], [3.667, 1.329, 8.744], [3.205, 6.512, 9.936], [2.744, 3.464, 5.67], [8.448, 7.494, 6.896], [7.717, 8.911, 17.984], [10.389, 8.905, 13.502], [3.612, 7.319, 6.626], [9.794, 6.585, 16.75], [7.721, 10.218, 6.158], [0.664, 5.128, 5.977], [2.115, 6.365, 8.675], [6.062, 6.389, 8.365], [0.061, 3.941, 10.701], [2.249, 4.91, 6.218], [8.604, 1.15, 8.451], [9.87, 1.815, 5.994], [1.616, 2.099, 11.929], [9.924, 8.483, 10.766], [9.012, 6.09, 10.504], [9.361, 3.34, 5.656], [0.924, 1.578, 5.529], [7.606, 2.42, 8.266], [9.434, 7.773, 8.174], [8.337, 8.736, 5.855], [9.834, 7.246, 9.704], [4.711, 6.505, 7.504], [2.648, 3.797, 10.333], [7.852, 10.403, 7.77], [4.764, 1.062, 14.617], [9.651, 4.77, 6.4], [9.295, 4.494, 7.972], [0.733, 6.512, 9.418], [6.132, 10.405, 5.812], [3.072, 6.178, 5.57], [7.152, 2.213, 12.47], [4.128, 8.732, 6.04], [7.008, 7.414, 7.59], [8.808, 6.131, 6.066], [6.715, 4.896, 8.354], [2.352, 7.602, 7.636], [10.418, 6.315, 14.212], [8.712, 0.802, 5.414], [3.173, 0.107, 12.679], [2.51, 1.845, 7.725], [8.736, 0.825, 10.012], [1.534, 4.668, 12.682], [8.943, 4.339, 12.756], [8.66, 1.64, 22.512], [3.463, 7.108, 18.398], [0.505, 10.269, 18.302], [7.278, 4.362, 17.465], [5.214, 10.24, 16.948], [8.63, 3.391, 20.558], [6.911, 2.956, 14.99], [7.261, 1.679, 17.86], [0.975, 8.626, 22.586], [6.982, 6.795, 17.107], [7.429, 10.478, 15.462], [2.217, 8.927, 18.382], [4.784, 5.128, 21.042], [8.663, 8.632, 22.522], [8.627, 10.379, 20.566], [3.243, 9.253, 14.804], [5.904, 3.382, 20.746], [3.414, 1.633, 22.524], [8.633, 6.89, 20.557], [8.57, 8.232, 15.285], [0.66, 6.884, 20.757], [3.739, 10.316, 18.349], [4.389, 5.197, 18.85], [9.755, 5.112, 18.916], [3.415, 8.623, 22.512], [7.374, 6.881, 22.139], [0.964, 4.176, 15.265], [10.04, 5.136, 21.044], [4.666, 2.921, 16.576], [10.091, 8.544, 18.949], [7.368, 3.386, 22.138], [3.381, 6.862, 20.564], [8.637, 7.254, 18.393], [6.565, 8.754, 16.381], [10.04, 8.631, 21.055], [3.374, 10.385, 20.568], [3.375, 3.372, 20.559], [3.413, 5.119, 22.518], [10.04, 1.634, 21.051], [0.973, 1.634, 22.581], [0.97, 5.134, 22.576], [7.371, 10.383, 22.146], [4.037, 7.456, 14.775], [2.083, 0.873, 17.633], [0.652, 3.384, 20.76], [2.125, 10.38, 22.156], [6.224, 8.629, 22.57], [0.653, 10.381, 20.772], [8.507, 3.038, 18.391], [3.713, 3.389, 18.252], [6.219, 5.132, 22.568], [4.466, 1.653, 18.965], [8.66, 5.14, 22.509], [0.486, 4.931, 17.304], [6.173, 1.454, 16.233], [8.057, 7.729, 12.486], [5.884, 8.223, 14.394], [2.123, 6.876, 22.149], [9.313, 10.199, 14.715], [1.921, 6.144, 17.745], [4.783, 1.633, 21.048], [2.545, 6.184, 14.493], [6.221, 1.639, 22.571], [10.03, 1.477, 18.966], [4.441, 7.598, 16.678], [4.791, 8.627, 21.046], [0.86, 2.056, 16.047], [5.899, 10.383, 20.762], [10.419, 0.107, 16.404], [2.124, 3.38, 22.147], [5.906, 6.878, 20.748], [1.878, 3.4, 17.533], [5.453, 5.373, 15.477], [4.784, 7.078, 12.223], [8.326, 2.88, 13.734], [9.662, 1.761, 14.508], [4.254, 2.3, 11.665], [4.863, 3.562, 14.456], [8.699, 10.239, 12.601], [7.367, 0.632, 11.447], [8.061, 5.564, 15.126], [4.718, 8.647, 19.034], [6.298, 8.238, 12.563]]}, "structure_after_r2SCAN": {"cell_angstrom": [10.5, 10.5, 28.0], "elements": "Si Si Si O Si O Si O O O O Si Si Si Si O O Si O Si Si O O Si O Si O O Si O O Si O Si O Si Si O Si Si Si O O O O O O O O Si O O O O Si O O O O O O O O O O O O O O O O O O Hf Hf O O O O O O O O O Hf O O O O O O O O Hf O O O Hf O Hf O O Hf O Hf Hf Hf O O O Hf O O Hf Hf O O Hf O O Hf Hf O O O Hf Hf O O Hf Hf O Hf O O O O Hf Hf O O Hf O O O O Ga O O Sn O Sn O O Ga", "tags": "10111100011101110101110110100110100001000111000001010100100100000101011121111211211122212221211122121122112222222211222211212111121121211212122111111111111", "positions_angstrom": [[3.601, 0.271, 14.142], [4.583, 10.281, 6.339], [4.569, 6.345, 10.764], [6.006, 9.866, 11.421], [9.463, 6.417, 14.99], [8.047, 3.794, 10.326], [7.96, 3.932, 8.725], [3.571, 0.845, 5.581], [2.392, 4.998, 7.843], [10.23, 2.924, 16.627], [5.801, 6.919, 9.864], [1.453, 5.279, 13.867], [2.43, 1.911, 6.098], [2.965, 1.222, 11.572], [4.251, 3.374, 10.434], [3.007, 0.686, 10.054], [4.439, 0.126, 7.942], [1.472, 3.559, 11.244], [9.932, 1.533, 7.597], [9.27, 4.504, 11.11], [7.281, 4.842, 16.024], [2.627, 1.416, 14.71], [4.771, 2.489, 9.12], [9.33, 8.749, 12.117], [4.949, 4.739, 10.904], [3.667, 1.329, 8.744], [3.195, 6.483, 9.938], [2.744, 3.464, 5.67], [8.448, 7.494, 6.896], [7.944, 8.414, 17.823], [10.453, 8.821, 13.268], [3.612, 7.319, 6.626], [10.133, 6.297, 16.504], [7.721, 10.218, 6.158], [0.664, 5.128, 5.977], [2.115, 6.365, 8.675], [6.062, 6.389, 8.365], [0.124, 3.869, 10.454], [2.249, 4.91, 6.218], [8.604, 1.15, 8.451], [9.87, 1.815, 5.994], [1.582, 2.038, 11.815], [9.943, 8.536, 10.623], [9.105, 6.045, 10.538], [9.361, 3.34, 5.656], [0.924, 1.578, 5.529], [7.606, 2.42, 8.266], [9.434, 7.773, 8.174], [8.337, 8.736, 5.855], [9.852, 7.224, 9.673], [4.711, 6.505, 7.504], [2.686, 3.676, 10.169], [7.852, 10.403, 7.77], [5.153, 0.847, 14.195], [9.651, 4.77, 6.4], [9.295, 4.494, 7.972], [0.744, 6.494, 9.411], [6.132, 10.405, 5.812], [3.072, 6.178, 5.57], [7.159, 2.319, 12.684], [4.128, 8.732, 6.04], [7.008, 7.414, 7.59], [8.808, 6.131, 6.066], [6.715, 4.896, 8.354], [2.352, 7.602, 7.636], [10.618, 6.227, 13.884], [8.712, 0.802, 5.414], [3.186, 0.025, 12.58], [2.51, 1.845, 7.725], [8.692, 0.891, 10.046], [1.697, 4.625, 12.413], [9.298, 4.04, 12.647], [9.152, 1.232, 22.233], [3.944, 6.668, 18.117], [0.946, 9.823, 18.12], [7.639, 3.908, 17.304], [5.525, 9.855, 16.709], [9.122, 2.983, 20.279], [7.564, 2.361, 15.165], [7.839, 1.244, 18.066], [1.468, 8.218, 22.307], [7.243, 6.297, 16.772], [7.759, 10.153, 15.54], [2.62, 8.533, 18.16], [5.277, 4.72, 20.763], [9.156, 8.225, 22.243], [9.12, 9.972, 20.287], [3.398, 9.308, 14.79], [6.397, 2.974, 20.467], [3.907, 1.225, 22.245], [9.125, 6.483, 20.278], [8.724, 7.86, 15.056], [1.152, 6.477, 20.478], [4.115, 9.902, 18.147], [4.82, 4.773, 18.516], [10.17, 4.718, 18.63], [3.908, 8.216, 22.233], [7.866, 6.474, 21.86], [1.256, 4.166, 15.018], [10.532, 4.729, 20.764], [5.122, 2.472, 16.323], [10.46, 8.13, 18.651], [7.861, 2.978, 21.859], [3.873, 6.454, 20.285], [8.979, 6.854, 18.175], [6.826, 8.288, 16.168], [10.532, 8.224, 20.776], [3.867, 9.977, 20.288], [3.868, 2.965, 20.28], [3.906, 4.712, 22.239], [10.533, 1.226, 20.772], [1.466, 1.227, 22.302], [1.463, 4.726, 22.297], [7.864, 9.976, 21.867], [4.126, 7.532, 14.432], [2.512, 0.531, 17.458], [1.145, 2.976, 20.481], [2.617, 9.972, 21.877], [6.717, 8.222, 22.291], [1.146, 9.974, 20.493], [9.059, 2.751, 18.205], [4.111, 2.973, 18.007], [6.711, 4.725, 22.289], [5.037, 1.246, 18.618], [9.153, 4.733, 22.23], [0.922, 4.677, 16.984], [6.659, 1.034, 16.607], [8.052, 7.773, 12.222], [6.042, 8.168, 14.182], [2.616, 6.468, 21.87], [9.55, 9.971, 14.66], [2.344, 5.872, 17.426], [5.276, 1.226, 20.769], [2.738, 6.194, 14.161], [6.714, 1.231, 22.292], [10.583, 1.156, 18.644], [4.768, 7.185, 16.281], [5.284, 8.22, 20.767], [1.231, 1.66, 16.07], [6.392, 9.975, 20.483], [10.849, -0.3, 16.218], [2.616, 2.972, 21.868], [6.398, 6.47, 20.468], [2.278, 3.094, 17.286], [5.983, 4.613, 14.979], [4.755, 7.155, 12.174], [8.849, 2.698, 13.812], [10.092, 1.439, 14.387], [4.24, 2.316, 11.709], [5.802, 2.739, 14.276], [8.694, 10.257, 12.564], [7.354, 0.747, 11.491], [8.518, 5.066, 14.948], [5.157, 8.219, 18.717], [6.335, 8.307, 12.353]]}, "run_times": ["melt and quench of 2 cells with the learned potential PET-MAD, 64 runs (155 atoms): 1,915 to 4,981 s each on 4 vCPUs (AMD EPYC, Intel Xeon).", "r²SCAN relaxation, 128 runs (155 atoms): 108 to 999 s each on 16 vCPUs (AMD EPYC, Intel Xeon).", "HSE06 single point, 4 runs (155 atoms): 549 to 798 s each on 16 vCPUs (AMD EPYC, Intel Xeon)."]}